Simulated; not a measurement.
{"formula": "RbNa3SnO4", "space_group": "I4_1/a", "property": "refractive index and optical absorption", "method": {"name": "r²SCAN by independent particles, moved to HSE06's gap, without excitons, local fields, phonons or spin–orbit coupling", "program": "dft", "known_error": "In our tests on 54 crystals with direct gaps over 1.2 eV, it missed the refractive index measured below the gap by 3% on average, while Abbe numbers were about a quarter too high, and absorption near the edge was often only half the measured."}, "notes": ["The onsets share the error of HSE06's gap. In our tests on 31 oxides and halides of Zn, Cd, Ga, In, Ge, Sn or Sb, HSE06's gap was nearly always narrower than the measured one, by 0.55 eV on average.", "The remaining notes are on the crystal's structure and ground state.", "The gap in r²SCAN is typically 20 to 30% too narrow, by our tests."], "structure": {"origin_choice": 2, "cell": {"a": 12.742, "c": 15.06}, "sites": [["Rb", "16f", 0.229, 0.0128, 0.4148], ["Na", "16f", 0.0034, 0.1132, 0.3199], ["Na", "16f", 0.0215, 0.0913, 0.0573], ["Na", "16f", 0.0307, 0.0895, 0.5643], ["Sn", "16f", 0.0371, 0.0743, 0.8047], ["O", "16f", 0.0396, 0.4006, 0.916], ["O", "16f", 0.0541, 0.4247, 0.6993], ["O", "16f", 0.0806, 0.4261, 0.1854], ["O", "16f", 0.0889, 0.4143, 0.451]], "relaxed_in": "r²SCAN", "starting_structure": "a measured one from the Crystallography Open Database"}, "values": {"refractive_index_at_long_wavelengths": 1.66, "electronic_permittivity": 2.74, "refractive_index_at_589_nm": 1.69, "birefringence_at_long_wavelengths": 0.001, "birefringence_at_589_nm": 0.001, "abbe_number": 24, "onset_of_direct_absorption_at_1_per_μm_eV": 4.01, "onset_above_band_gap_eV": 0.02, "onset_of_direct_absorption_at_10_per_μm_eV": 4.45, "direct_absorption_at_589_nm_per_μm": 0, "efficiency_of_an_ideal_solar_cell_0.5_μm_thick_by_direct_absorption_percent": 0.0}, "ground_state": {"method": "r²SCAN", "program": "dft", "energy_above_hull_meV_per_atom": 8, "magnetic_order": "none"}, "notes_on_the_results": {"notes": ["Every transition is moved up by 1.00 eV, which makes the least direct gap 3.99 eV, as in HSE06. That is also its band gap.", "The transition across r²SCAN's least direct gap, at Γ, is allowed: its Kane energy 2|p|²/m is 3.41 eV, as a mean over polarisations (3.5 across c and 3.2 along c). That is summed over the 15 transitions within about 0.03 eV of the lowest.", "The polarisations' onsets lie close together: their spread, from where one reaches 1 per μm to where all do, is 0.05 eV.", "Up to 11 eV, the mean ε₂, smoothed by 0.1 eV, has peaks of 1.9 at 6.2 eV and 2.4 at 8.5 eV."]}, "run_times": {"this_property": ["HSE06 single point with band energies (72 atoms, 4 k-points, bands at 3 k-points): 65 s on 32 vCPUs (Intel Xeon).", "r²SCAN single point with independent-particle optics (72 atoms, 16 k-points, 540 bands, k·p interpolation between the k-points): 2.6 min on 16 vCPUs (Intel Xeon).", "r²SCAN single point with independent-particle optics (72 atoms, 16 k-points, 1 k-point for the optics, 120 empty bands): 27 s on 16 vCPUs (AMD EPYC).", "Together these used 83 vCPU-minutes."]}}